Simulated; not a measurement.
{"formula": "RaLaCuS3", "space_group": "Cmcm", "property": "relaxed structure and formation energy", "method": {"name": "r²SCAN+rVV10", "program": "dft", "known_error": "On compounds with a large volume per atom in our tests, it missed measured formation enthalpies by 0.06 eV per atom and volumes by 1.7% on average."}, "notes": ["A learned potential took the relaxation's first steps, and DFT finished it. No distortion of lower symmetry was looked for, except any that an order of spins or orbitals brings, so the crystal may be unstable against one.", "The values with spin–orbit coupling rest on a further run, with no atom moved. All the others leave it out.", "The hull is built from a list of measured and predicted phases of these elements, in the same method. Most of those were relaxed by a learned potential and then loosely by DFT, which in a few left the potential's cell as it was.", "In our tests the cohesive energies of 22 transition metals missed by 0.4 eV per atom on average, and a compound carries its elements' errors in proportion.", "A label such as S1 counts that element's sites, in the structure's order.", "The formation energy is relative to bcc Ra, double hcp La, fcc Cu and orthorhombic S₈.", "Nearly all the compounds of Ra from which the hull is built are copies of like elements' compounds, so a missing competing phase is likelier than usual.", "Radium has no stable isotope, so this crystal is radioactive.", "r²SCAN+rVV10 puts Cu's and Ag's filled d levels too high, so such a compound's gap is typically 0.6 to 1.1 eV too narrow, and can close."], "structure": {"cell": {"a": 4.17, "b": 13.728, "c": 10.754}, "sites": [["Ra", "4c", 0, 0.2579, 0.25], ["La", "4a", 0, 0, 0], ["Cu", "4c", 0, 0.5354, 0.25], ["S", "4c", 0, 0.9382, 0.25], ["S", "8f", 0, 0.3662, 0.5727]], "relaxed_in": "r²SCAN+rVV10", "before_relaxation": {"source": "a guess, made by putting other elements into another crystal's structure, with its cell estimated from like compounds, by learned potentials and a fit to DFT's volumes", "space_group": "Cmcm", "cell": {"a": 4.187, "b": 13.744, "c": 10.846}, "sites": [["Ra", "4c", 0, 0.256, 0.25], ["La", "4a", 0, 0, 0], ["Cu", "4c", 0, 0.5334, 0.25], ["S", "4c", 0, 0.9409, 0.25], ["S", "8f", 0, 0.3681, 0.5738]]}}, "values": {"formation_energy_eV_per_atom": -1.959, "energy_above_hull_meV_per_atom": 0, "cohesive_energy_eV_per_atom": 5.17, "band_gap_eV": 1.63, "gap_is_direct": false, "least_direct_gap_eV": 1.79, "density_g_per_cm3": 5.66, "volume_Å3_per_atom": 25.65, "magnetic_order": "none", "formation_energy_with_spin_orbit_eV_per_atom": -1.958, "band_gap_with_spin_orbit_eV": 1.63, "least_direct_gap_with_spin_orbit_eV": 1.78, "dimensions_of_bonding": 3, "is_polar": false, "nearest_neighbours_Å": {"Cu–S": 2.34, "La–S": 2.82, "Ra–S": 3.24}, "neighbours": {"Ra": "8 S (2 at 3.24, 4 at 3.30 and 2 at 3.78 Å) and 2 Cu at 3.70 Å [1 more S at 4.39 Å]", "La": "6 S (2 at 2.82 and 4 at 2.89 Å) and 4 Cu at 3.44 Å [LaS₆ octahedron, angles 86 to 94°]", "Cu": "4 S (2 at 2.34 and 2 at 2.48 Å) and 4 La at 3.44 Å [CuS₄ tetrahedron, angles 108 to 115°]", "S1": "2 Cu at 2.48 Å (115° apart), 2 La at 2.82 Å and 2 Ra at 3.24 Å", "S2": "1 Cu at 2.34 Å, 2 La at 2.89 Å and 3 Ra (2 at 3.30 and 1 at 3.78 Å)"}, "lowest_mixture_of_other_formulas": [{"formula": "RaLa2S4", "space_group": "Pnma", "share_of_atoms": 0.583, "formation_energy_eV_per_atom": -2.489, "structure_is_by_analogy": true}, {"formula": "RaCu3S3", "space_group": "Pm-3n", "share_of_atoms": 0.292, "formation_energy_eV_per_atom": -0.919, "structure_is_by_analogy": true}, {"formula": "RaS", "space_group": "Fm-3m", "share_of_atoms": 0.083, "formation_energy_eV_per_atom": -2.289, "structure_is_by_analogy": true}, {"formula": "Cu", "share_of_atoms": 0.042}], "energy_above_that_mixture_meV_per_atom": -48}, "notes_on_the_results": {"notes": ["Through its 8 S, Ra shares faces with 2 Ra, edges with 4 Ra, 6 La and 3 Cu, and corners with 4 La and 4 Cu. Through its 6 S, La shares edges with 6 Ra, 2 La and 4 Cu, and corners with 4 Ra and 2 La (La–S–La 145°). Through its 4 S, Cu shares edges with 3 Ra and 4 La, and corners with 4 Ra and 2 Cu (Cu–S–Cu 115°).", "Another structure of this formula, one built by analogy with a form of BaLaCuS₃, in space group Pnma, lies 1 meV per atom above the crystal, which counts as a tie, and its volume is about 6% smaller.", "The relaxed crystal is itself among the listed phases, one built by analogy with a form of BaGdCuS₃.", "No moments survive from a start with parallel spins.", "The band gap is indirect, from Γ to the zone-boundary point k = (0, 1, 0). The least direct gap lies at the zone-boundary point k = (0, 1, 0). Here k is in the reciprocal axes of the conventional cell."]}, "run_times": {"relaxation_and_ground_state": ["The learned potential PET-MAD, first guess at the structure, which DFT may not use (12 atoms): 12 s on 4 vCPUs (AMD EPYC).", "r²SCAN+rVV10 single point, 3 runs (12 atoms): from 22 s (24 k-points) to 46 s (48 k-points, spin-polarised) on 4 vCPUs (AMD EPYC), summing to 1.7 min.", "r²SCAN+rVV10 relaxation (12 atoms, 48 k-points, 8 steps): 83 s on 16 vCPUs (AMD EPYC).", "r²SCAN+rVV10 single point with band energies (12 atoms, 48 k-points, bands at 52 k-points): 10 s on 16 vCPUs (AMD EPYC).", "r²SCAN+rVV10 single point with band energies (12 atoms, 48 k-points, bands at 8 k-points): 26 s on 4 vCPUs (AMD EPYC).", "r²SCAN+rVV10+SOC single point with band energies (12 atoms, 24 k-points, bands at 9 k-points): 31 s on 16 vCPUs (AMD EPYC).", "Together these used 43 vCPU-minutes."]}}